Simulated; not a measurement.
{"formula": "FeTa2S4", "space_group": "P-3m1", "property": "altermagnetism and spin splitting", "method": {"name": "r²SCAN+rVV10", "program": "dft", "known_error": "Its classing of a given order agreed with a second analysis for all 137 antiferromagnets in our tests, so it is as sure as the calculated order and structure."}, "notes": ["These values belong to the calculated collinear order, which may well not be the real one, and another order would have others.", "The values leave out spin–orbit coupling.", "The remaining notes are on the crystal's structure and ground state.", "Without a U, r²SCAN+rVV10 can turn an insulating sulfide or selenide with moments into a metal, as r²SCAN did GaV₄S₈ in our tests, though most such metals had no gap in HSE06 either.", "r²SCAN+rVV10 can give a metal moments that are too large, or that the real one lacks, and can choose the wrong order.", "r²SCAN puts the magnetic metals Cr, Fe and Co too low in energy beside many of their compounds, so this crystal's energy above the hull may be too high."], "structure": {"cell": {"a": 3.317, "c": 12.305}, "sites": [["Fe", "1a", 0, 0, 0], ["Ta", "2c", 0, 0, 0.2551], ["S", "2d", "1/3", "2/3", 0.1241], ["S", "2d", "1/3", "2/3", 0.38]], "relaxed_in": "r²SCAN+rVV10", "starting_structure": "a calculated one from the Alexandria database"}, "values": {"is_altermagnet": false, "largest_spin_moment_within_a_sphere_μB": 3.07}, "ground_state": {"method": "r²SCAN+rVV10", "program": "dft", "energy_above_hull_meV_per_atom": 87, "magnetic_order": "antiferromagnetic"}, "notes_on_the_results": {"notes": ["In the calculated order, spins are parallel out to 11.96 Å, and opposed in all of the Fe–Fe pairs at 12.30 Å and in all at 12.74 Å. The real crystal's pattern can be another.", "It isn't an altermagnet, since a translation takes one spin's atoms to the other's, which makes the two spins' bands the same at every k-point. None of the orders that were searched is one."]}}